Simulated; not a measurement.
{"series": "SiH3CH3* → CH3* + SiH3* on NiSi(111)", "what_changes": "the layer that covers the face", "about": "These values are gathered from the members' own records, and the series may have further members that aren't given here. A pair of members is compared in the methods that have both. The methods disagree on it if two put it in opposite orders, each by more than any stated margin, and it's otherwise too close to tell if one is within that margin. Signs are counted likewise. A percentage is null where the mean size is within the margin. Agreement between methods doesn't show that they're right.", "quantities": [{"quantity": "the top above the free molecule, in eV", "methods_and_checks": ["Plane-wave PAW DFT. rev-vdW-DF2 made the structures and vibrations, from starts that learned potentials proposed, and r²SCAN+rVV10, optB88-vdW and RPBE are single points on those structures. optB88-vdW is close kin to rev-vdW-DF2, so their agreement shows little. RPBE has no dispersion, so it binds large fragments too weakly, to the slab and to each other. A star marks what is adsorbed. Energies are electronic, with no zero-point energy unless they say so. PET-MAD ran with D3 dispersion. A covered cell keeps its whole layer, and no barrier to getting through that is counted. Against 15 barriers of small molecules on Ru, Rh, Ir and NiAl, derived from measurements (three are those of functionals that match molecular beams, one of them RPBE), the mean absolute error was 0.41 eV (46% of the mean size) in rev-vdW-DF2, 0.50 (55%) in r²SCAN+rVV10, 0.35 (39%) in optB88-vdW and 0.16 (18%) in RPBE. On average rev-vdW-DF2 put the 7 from the gas 0.56 eV (77%) too low, the 5 splittings on the surface 0.29 eV (31%) too low and the 3 recombinations 0.28 eV (22%) too high. In rev-vdW-DF2, 29 differences between them of over 0.2 eV (0.87 on average) were 58% off, and 86% had the right sign. So rev-vdW-DF2 missed our pass mark (0.2 eV and 25%, with differences under 50% off and 85% right in sign). RPBE met it. Trends between faces are barely tested. No measured case had a halogen, a precursor or a large ligand, or was on Mo or a silicide. That check is of clean faces. Among spectators only two values were checked, water's binding among O on Ru and CO's barrier to burning among O on Rh (with 0.44 of a layer, against the measured 0.5), and the mean absolute error was 0.18 eV (20% of the mean size) in rev-vdW-DF2, 0.33 (37%) in r²SCAN+rVV10, 0.18 (21%) in optB88-vdW and 0.27 (30%) in RPBE. These are too few for a pass."], "members": [{"member": "none", "r²SCAN+rVV10": 0.86, "optB88-vdW": 0.99, "RPBE": 1.66}, {"member": "iPr-dad*, 1 in the cell, or 0.6 a nm² (iPr-dad is 1,4-diisopropyl-1,4-diazabutadiene, C8H16N2)", "note": "Its own record lists doubts.", "r²SCAN+rVV10": 1.34, "optB88-vdW": 1.31, "RPBE": 2.11}, {"member": "iPr-amd*, 2 in the cell, or 1.3 a nm² (iPr-amd is N,N'-diisopropylacetamidinate, C8H17N2)", "note": "On the lowest proposed path DFT couldn't converge this step's saddle, so the barrier is only an estimate, which may be too high or too low. Its own record lists doubts.", "rev-vdW-DF2": 0.78, "r²SCAN+rVV10": 0.64, "optB88-vdW": 0.86, "RPBE": 1.92}, {"member": "CH2CHCH2*, 2 in the cell, or 1.7 a nm²", "note": "Its own record lists doubts.", "rev-vdW-DF2": 0.51, "r²SCAN+rVV10": 0.3, "optB88-vdW": 0.67, "RPBE": 1.52}, {"member": "(Cp)*, 3 in the cell, or 1.9 a nm² (Cp is cyclopentadienyl, C5H5)", "note": "On the lowest proposed path DFT couldn't converge this step's saddle, so the barrier is only an estimate, which may be too high or too low. Its own record lists doubts.", "rev-vdW-DF2": 0.6, "r²SCAN+rVV10": 0.46, "optB88-vdW": 0.6, "RPBE": 1.4}, {"member": "(EtCp)*, 3 in the cell, or 1.9 a nm² (EtCp is ethylcyclopentadienyl, C7H9)", "note": "On the lowest proposed path DFT couldn't converge this step's saddle, so the barrier is only an estimate, which may be too high or too low. Its own record lists doubts.", "rev-vdW-DF2": 0.58, "r²SCAN+rVV10": 0.4, "optB88-vdW": 0.66, "RPBE": 1.51}, {"member": "Me-amd*, 3 in the cell, or 1.9 a nm² (Me-amd is N,N'-dimethylacetamidinate, C4H9N2)", "note": "On the lowest proposed path DFT couldn't converge this step's saddle, so the barrier is only an estimate, which may be too high or too low. Its own record lists doubts. ", "r²SCAN+rVV10": 1.34, "optB88-vdW": 1.45, "RPBE": 1.9}, {"member": "acac*, 3 in the cell, or 1.9 a nm² (acac is acetylacetonate, C5H7O2)", "note": "On the lowest proposed path DFT couldn't converge this step's saddle, so the barrier is only an estimate, which may be too high or too low. Its own record lists doubts.", "rev-vdW-DF2": 1.15, "r²SCAN+rVV10": 1.05, "optB88-vdW": 1.1, "RPBE": 2.01}, {"member": "dmap*, 3 in the cell, or 1.9 a nm² (dmap is 1-dimethylamino-2-propoxide, C5H12NO)", "note": "Its own record lists doubts. ", "r²SCAN+rVV10": 1.34, "optB88-vdW": 1.47, "RPBE": 2.85}, {"member": "PF3*, 3 in the cell, or 2.6 a nm²", "note": "Its own record lists doubts.", "rev-vdW-DF2": 1.11, "r²SCAN+rVV10": 1.05, "optB88-vdW": 1.12, "RPBE": 2.2}, {"member": "Si*, 3 in the cell, or 2.6 a nm²", "note": "Its own record lists doubts.", "rev-vdW-DF2": 1.1, "r²SCAN+rVV10": 1.11, "optB88-vdW": 1.17, "RPBE": 1.99}, {"member": "CH3*, 6 in the cell, or 5.2 a nm²", "note": "Its own record lists doubts. ", "rev-vdW-DF2": 1.4, "r²SCAN+rVV10": 1.27, "optB88-vdW": 1.55, "RPBE": 2.6}, {"member": "Cl*, 8 in the cell, or 6.9 a nm²", "note": "Its own record lists doubts. ", "rev-vdW-DF2": 1.58, "r²SCAN+rVV10": 1.67, "optB88-vdW": 1.68, "RPBE": 2.96}]}]}